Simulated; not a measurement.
{"formula": "Y3Al5S12", "space_group": "Ia-3d", "property": "band gap", "method": {"name": "HSE06, without phonons or spin–orbit coupling, but for the values that name the coupling", "program": "dft", "known_error": "In our tests on 150 semiconductors to which it gave 1 to 4 eV, HSE06 missed the measured gap by 0.3 eV on average, and was up to about 1 eV too narrow in ionic ones."}, "structure": {"cell": {"a": 14.869}, "sites": [["Y", "24c", 0.125, 0, 0.25], ["Al", "16a", 0, 0, 0], ["Al", "24d", 0.375, 0, 0.25], ["S", "96h", 0.0284, 0.0572, 0.6492]], "relaxed_in": "r²SCAN", "starting_structure": "a calculated one from the Alexandria database"}, "values": {"band_gap_eV": 3.08, "gap_type": "indirect, but nearly direct", "valence_top_at": "H", "conduction_bottom_at": "Γ", "least_direct_gap_eV": 3.09, "least_direct_gap_at": "Γ", "band_gap_with_spin_orbit_eV": 3.06}, "ground_state": {"method": "r²SCAN", "program": "dft", "energy_above_hull_meV_per_atom": 0, "band_gap_eV": 2.5, "magnetic_order": "none"}, "notes_on_the_results": {"notes": ["The gap with spin–orbit coupling is HSE06's, less the 0.02 eV that the coupling takes from the gap in r²SCAN on this structure."]}, "run_times": {"this_property": ["HSE06 single point (80 atoms, 2×2×2 k-mesh): 66 s on 32 vCPUs (Intel Xeon).", "r²SCAN+SOC single point with band energies (80 atoms, 2×2×2 k-mesh, with a search for the band edges over many further k-points): 97 s on 16 vCPUs (Intel Xeon).", "Together these used 61 vCPU-minutes.", "Of these, the runs added for a study of the band edges with spin–orbit coupling (methods run: r²SCAN+SOC) used 26 vCPU-minutes.", "A calculation may also rest on runs that weren't added for it."]}}